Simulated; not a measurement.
{"film": "amorphous Ga–Zn oxide (Ga:Zn = 1:1)", "defect": "one added H", "method": "Plane-wave PAW DFT in VASP 6.6.1, with the potentials In_d, Ga_d_GW, Zn, O and H, at 450 eV, in a periodic amorphous cell of about 72 metal atoms, made self-consistent at the one k-point (¼, ¼, ¼). Each run begins with a rough one in PBEsol, which in a charged cell gives a BRMIX warning, as it starts from neutral atoms. Every run is a single point at a structure that r²SCAN relaxed in our DFT code, in a cell that a learned potential had quenched. A defect's structure is a minimum from a search about one site. It needn't be the lowest there, nor its charge the stable one. The cell has one defect for about 100 O, and a uniform background cancels any charge. Its O are matched to the perfect film's by the least movement, which also names any vacant site, and a distance from the defect is from the nearest of that site and its H. The O K edge is the absorption of X-rays by one O's 1s electron, in the dipole approximation, as the mean of three polarisations. The cell is made self-consistent, without spin, with a whole 1s electron or half of one taken from that O and from the cell, in the meta-GGA r²SCAN or LAK. With that density held, the empty levels are found at four special k-points. A line's energy is its level, plus the cost in total energy of the whole hole in the same functional, plus one constant for each method, which puts crystalline ZnO's highest peak at 537.6 eV, the median of seven published spectra, which span 1.1 eV. Lines are Gaussians, 1 eV wide at half height, and there are no vibrations or excitations of a second electron. Everything is for 528 to 548 eV. The edge is where the cross-section first reaches 0.25 Mb, the mean energy is weighted by it, and a peak is a maximum that stands out by 3% of the highest. An initial-state shift is the depth of r²SCAN's 1s level with no hole, less the mean in the perfect cell. For that, the levels of the half of the atoms that lie furthest from the defect are aligned with the perfect cell's. The O is the hydroxyl's, or at a vacancy the one within 4 Å whose level the vacancy changes most, up or down. It's compared with the O at the same site of the perfect film. A film's spectrum would be the mean over all its O. The initial-state shifts aren't corrected for the charged defect's periodic images or background. In, Ga and Zn count as bonded to O within 2.65, 2.35 and 2.5 Å, and to H within 2.45, 2.2 and 2.25, and H to O within 1.3.", "film's_making": "The film is modelled by 8 cubic, periodic and stoichiometric cells of 162 atoms, with no surface and no hydrogen of their own. A learned potential cooled each from a melt, at 10 K/ps from 1,900 to 700 K, at no pressure. r²SCAN relaxed the cells to zero pressure, though a cube keeps a shear stress of about 1 GPa, and aged them: it put a vacancy (neutral, and +2) or a proton at each O, or a hydride beside each metal atom, relaxed, undid that and relaxed again, and kept any form that was over 0.04 eV lower with no O–O or metal–metal bond. A wider search can still find lower ones. A sputtered or ALD film isn't made so, and its structure may differ.", "known_errors": "At three sites in r²SCAN with a whole hole, a 3×3×3 mesh in place of the four k-points changed the cross-section by 1% on average, and moved the edge and peaks by at most 0.1 eV, though a faint peak can come or go. No larger cell was tried, and no second code has repeated a spectrum.", "lab_check": "Six measured peaks of crystalline β-Ga₂O₃, In₂O₃ and Mg(OH)₂ were compared with our nearest ones. On the scale that we had fixed beforehand, from the highest peaks of ZnO and MgO, r²SCAN's with a whole hole were 1.0 eV off on average, or 30% of the peaks' spacing, which misses our bar of 15%. That matched different peaks of MgO, so after seeing the spectra we set the scale here on ZnO alone. On it the miss is 0.5 eV (15%) with a whole hole in either functional, which is no fresh test. Half a hole does as well on the oxides, but gives no separate first peak in the hydroxide. The heights weren't checked, and we found no measured spectrum of a film like these or of a defect.", "series": "O K edges: added H atoms in amorphous Ga–Zn oxide (Ga:Zn = 1:1)", "cell": {"name": "cell 8, site 152", "atoms_with_no_defect": "Ga36 Zn36 O90", "side_Å": 12.65, "film's_density_g/cm³": 5.17}, "charge": "+1", "hydrogen_is": "a hydroxyl", "atoms_within_4_Å_of_the_defect_or_described_below,_by_their_numbers_in_this_cell,_xyz_in_Å": "H 162: 0.00 0.00 0.00; O 99: -0.62 0.67 0.42; O 148: 0.70 -1.14 -1.09; Ga 12: -1.90 1.15 -0.87; Ga 7: -0.46 0.69 2.32; O 135: 1.02 -0.40 2.43; Zn 66: -0.52 -2.64 -0.75; Zn 52: 0.42 -0.15 -2.77; O 126: -1.17 1.10 -2.57; Ga 15: 2.46 -1.60 -0.81; Zn 57: 1.00 -2.28 1.85; O 146: 1.71 1.38 -2.38; O 77: -0.81 -2.92 1.28; O 136: 3.31 -0.13 -0.10; O 115: -3.33 0.04 -0.66; Zn 58: 0.17 2.63 -2.17; O 152: -1.75 -2.11 -2.15; Ga 4: 3.06 1.36 -1.08; O 73: -1.80 -0.24 3.18; O 79: 2.39 -2.80 0.55; O 101: 0.21 3.72 -0.55; O 130: -0.22 2.27 3.14; O 153: -2.56 2.85 -0.74; O 157: 2.94 2.68 0.16", "O": "atom 99", "is": "a hydroxyl's O", "neighbours_(and_how_many_O_each_metal_has)": "Ga at 1.88 Å (4 O), Ga at 1.90 Å (4 O); H at 1.003 Å", "from_the_defect_Å": 1.0, "in_the_perfect_film": "Ga at 1.77 Å (4 O), Ga at 1.78 Å (4 O)", "moved_from_there_Å": 0.21, "initial-state_shift_in_r²SCAN_eV": 1.42, "of_which_the_change_from_the_perfect_film_eV": 2.26, "absorption_in_the_perfect_film": {"cross-section_in_Mb_at_every_0.5_eV_from_528_eV": {"r²SCAN, whole hole": "0.00 0.00 0.00 0.00 0.00 0.02 0.07 0.17 0.31 0.47 0.60 0.73 0.91 1.05 1.04 0.95 0.97 0.94 0.79 0.64 0.55 0.47 0.41 0.36 0.38 0.41 0.39 0.39 0.42 0.45 0.45 0.42 0.41 0.43 0.45 0.47 0.45 0.41 0.38 0.34 0.32", "r²SCAN, half a hole": "0.00 0.00 0.00 0.00 0.01 0.03 0.08 0.16 0.26 0.36 0.45 0.55 0.72 0.91 1.02 1.06 1.10 1.19 1.16 0.96 0.80 0.68 0.53 0.49 0.51 0.48 0.46 0.50 0.55 0.55 0.51 0.49 0.49 0.51 0.55 0.54 0.50 0.47 0.42 0.38 0.37", "LAK, whole hole": "0.00 0.00 0.00 0.00 0.00 0.03 0.09 0.19 0.33 0.50 0.63 0.76 0.93 1.04 1.03 0.96 0.93 0.88 0.74 0.60 0.51 0.43 0.38 0.35 0.38 0.41 0.38 0.36 0.40 0.45 0.45 0.41 0.41 0.42 0.44 0.46 0.43 0.39 0.36 0.32 0.31"}, "peaks_in_eV_(and_Mb)": {"r²SCAN, whole hole": "534.7 (1.07), 542.7 (0.46), 545.5 (0.47)", "r²SCAN, half a hole": "536.7 (1.20), 542.2 (0.56), 545.2 (0.55)", "LAK, whole hole": "534.7 (1.05), 540.4 (0.41), 542.7 (0.46), 545.5 (0.46)"}, "edge_eV": {"r²SCAN, whole hole": 531.81, "r²SCAN, half a hole": 531.96, "LAK, whole hole": 531.73}, "mean_energy_eV": {"r²SCAN, whole hole": 538.63, "r²SCAN, half a hole": 539.01, "LAK, whole hole": 538.53}}, "absorption_with_the_defect": {"cross-section_in_Mb_at_every_0.5_eV_from_528_eV": {"r²SCAN, whole hole": "0.00 0.00 0.00 0.00 0.00 0.00 0.00 0.00 0.00 0.00 0.01 0.03 0.11 0.30 0.54 0.75 0.94 1.09 1.21 1.33 1.42 1.40 1.30 1.18 0.99 0.82 0.76 0.68 0.50 0.36 0.33 0.35 0.36 0.37 0.36 0.37 0.39 0.39 0.36 0.40 0.43", "r²SCAN, half a hole": "0.00 0.00 0.00 0.00 0.00 0.00 0.00 0.00 0.00 0.00 0.02 0.05 0.13 0.24 0.35 0.45 0.58 0.79 0.98 1.04 1.10 1.19 1.20 1.23 1.23 1.15 1.23 1.31 1.05 0.72 0.59 0.57 0.55 0.52 0.47 0.48 0.47 0.43 0.45 0.51 0.50", "LAK, whole hole": "0.00 0.00 0.00 0.00 0.00 0.00 0.00 0.00 0.00 0.00 0.01 0.03 0.10 0.28 0.53 0.75 0.95 1.12 1.25 1.39 1.44 1.30 1.21 1.18 0.96 0.75 0.70 0.65 0.50 0.37 0.34 0.35 0.36 0.36 0.36 0.37 0.39 0.39 0.36 0.38 0.42"}, "peaks_in_eV_(and_Mb)": {"r²SCAN, whole hole": "538.2 (1.44)", "r²SCAN, half a hole": "539.8 (1.25), 541.4 (1.32)", "LAK, whole hole": "537.9 (1.44)"}, "edge_eV": {"r²SCAN, whole hole": 534.39, "r²SCAN, half a hole": 534.55, "LAK, whole hole": 534.42}, "mean_energy_eV": {"r²SCAN, whole hole": 539.77, "r²SCAN, half a hole": 540.61, "LAK, whole hole": 539.75}}, "change_from_the_perfect_film_eV": {"edge": {"r²SCAN, whole hole": 2.58, "r²SCAN, half a hole": 2.59, "LAK, whole hole": 2.7}, "mean energy": {"r²SCAN, whole hole": 1.14, "r²SCAN, half a hole": 1.6, "LAK, whole hole": 1.22}}, "run_times": ["r²SCAN ground state, with core levels and field gradients, in VASP, 2 runs (162 to 163 atoms): 528 to 551 s each on 16 vCPUs (AMD EPYC, Intel Xeon).", "r²SCAN single point with a core hole, and its absorption at that density, in VASP, 2 runs (162 to 163 atoms): 1,982 to 2,204 s each on 16 vCPUs (AMD EPYC).", "r²SCAN single point with half a core hole, and its absorption at that density, in VASP, 2 runs (162 to 163 atoms): 1,552 to 1,630 s each on 16 vCPUs (Intel Xeon).", "LAK single point with a core hole, and its absorption at that density, in VASP, 2 runs (162 to 163 atoms): 1,467 to 2,079 s each on 16 vCPUs (AMD EPYC).", "LAK ground state, with core levels and field gradients, in VASP, 2 runs (162 to 163 atoms): 419 to 539 s each on 16 vCPUs (Intel Xeon)."]}